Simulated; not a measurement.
{"formula": "Cr5Ge3", "space_group": "I4/mcm", "property": "relaxed structure and ground state", "method": {"name": "revPBE+D3", "program": "dft", "in_general": "The crystal is relaxed with density functional theory in a plane-wave PAW code, using revPBE+D3, with spin. That is revPBE, a GGA functional, with the D3(BJ) correction for dispersion forces. DFT starts from a learned potential's guess (PET-MAD or PET-OMat) where that lies near the starting structure, and from the starting structure too where the guess goes far. A few collinear magnetic orders are tried wherever a moment survives, and the relaxation keeps the starting symmetry unless such an order lowers it. All this is at 0 K, for perfectly ordered crystals, without zero-point energy, spin–orbit coupling or a Hubbard U."}, "structure": {"cell": {"a": 9.198, "c": 4.638}, "sites": [["Cr", "4b", 0, 0.5, 0.25], ["Cr", "16k", 0.0777, 0.2334, 0], ["Ge", "4a", 0, 0, 0.25], ["Ge", "8h", 0.1669, 0.6669, 0]], "relaxed_in": "revPBE+D3", "starting_structure": "a calculated one from the Materials Project", "before_relaxation": {"space_group": "I4/mcm", "cell": {"a": 9.321, "c": 4.717}, "sites": [["Cr", "4b", 0, 0.5, 0.25], ["Cr", "16k", 0.0782, 0.2351, 0], ["Ge", "4a", 0, 0, 0.25], ["Ge", "8h", 0.1666, 0.6666, 0]]}}, "values": {"volume_Å3_per_atom": 12.26, "density_g_per_cm3": 8.09, "formation_energy_eV_per_atom": -0.084, "band_gap_eV": 0.0, "magnetic_order": "antiferromagnetic", "net_spin_moment_μB_per_formula_unit": 0.0, "largest_atomic_spin_moment_μB": 0.76}, "notes_on_the_results": {"notes": ["Relaxed Cr₅Ge₃: space group I4/mcm, 16 atoms in the primitive cell, 12.26 Å³ per atom, 8.09 g/cm³", "Neighbours: Cr1 has 10 Cr (2 at 2.32 and 8 at 2.81 Å) and 4 Ge at 2.46 Å. Cr2 has 6 Ge (2 at 2.43, 2 at 2.54 and 2 at 2.63 Å) and 7 Cr at 2.46 to 3.08 Å. Ge1 has 2 Ge at 2.32 Å and 8 Cr at 2.54 Å. Ge2 has 10 Cr (4 at 2.43, 2 at 2.46 and 4 at 2.63 Å).", "Formation energy: −0.084 eV per atom, from antiferromagnetic bcc Cr (space group Im-3m) and Ge (space group Fd-3m).", "Magnetism: undecided, since the lowest states are too close to rank with confidence. The results here are for one of them, which is antiferromagnetic, with no net moment. Spins are opposed in all of the Cr2–Cr2 pairs at 2.46 Å and in all at 2.72 Å. The moments within atomic spheres, whose radii are about 0.4 of each atom's shortest bond and so grow with it, are Cr2 ±0.76 μB. DFT often gives a metal weak moments that the real one lacks, so these may not be real.", "This is the lowest state found from 18 collinear starts. On the structure relaxed from parallel spins, rougher runs with fewer k-points give the states these energies in meV per magnetic atom, by the share of Cr2–Cr2 pairs that are opposed: this order (all at 2.44 Å and all at 2.72 Å), −1.2; none at 2.44 Å and all at 2.72 Å (0.5 μB on Cr), −1.0; half at 2.44 Å and all at 2.72 Å (0.2 to 0.5 μB on Cr), −0.6; no moments, 0. With each relaxed and with the full k-points, this state lies 2.1 meV per magnetic atom below the state without moments. The atoms that count as magnetic here are 4/5 of the Cr.", "Band gap (revPBE+D3): none, so it is a metal. The density of states at the Fermi level, averaged over about 0.1 eV, is 0.86 per eV per atom."]}, "run_times": {"this_calculation": ["revPBE+D3 single point, 20 runs: from 7 s (16 atoms, 45 k-points, spin-polarised) to 3.1 min (32 atoms, 80 k-points, spin-polarised, light settings) on 4 vCPUs, summing to 16 min.", "revPBE+D3 single point, 2 runs (16 atoms, 648 k-points, spin-polarised): 19 to 32 s each on 16 vCPUs.", "revPBE+D3 relaxation, 8 runs (16 atoms, spin-polarised): from 16 s (160 k-points, 7 steps) to 95 s (192 k-points, 10 steps) on 16 vCPUs, summing to 4.4 min.", "revPBE+D3 single point with band energies (16 atoms, 648 k-points, bands at 166 k-points, spin-polarised): 29 s on 16 vCPUs (AMD EPYC).", "s-dftd3, D3 dispersion energies at several volumes (16 atoms): 1 s on 4 vCPUs (AMD EPYC).", "Together these used 2.6 vCPU-hours."]}}